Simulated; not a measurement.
{"formula": "K2ZrTe3", "space_group": "P2_1/c", "property": "band gap", "method": {"name": "HSE06, without phonons or spin–orbit coupling, but for the values that name the coupling", "program": "dft", "known_error": "In our tests on 27 semiconductors to which it gave under 1 eV, HSE06 missed the measured gap by 0.2 eV on average."}, "notes": ["The change that spin–orbit coupling makes to the gap is from HSE06 made self-consistent with it.", "In our tests on 16 gaps under 4 eV, HSE06 with the coupling was 0.2 eV narrower than measured on average, and it can be 1 eV narrower in an ionic crystal.", "Coordinates of k are in the reciprocal axes of the conventional cell."], "caution": "The crystal's structure or ground state is in some doubt; see the notes after the results.", "values": {"band_gap_eV": 0.72, "gap_type": "indirect, but nearly direct", "valence_top_at": "zone-boundary point k = (0.5, 0, 0)", "conduction_bottom_at": "Γ", "least_direct_gap_eV": 0.73, "least_direct_gap_at": "Γ", "band_gap_with_spin_orbit_eV": 0.63, "gap_type_with_spin_orbit": "direct, or nearly so", "least_direct_gap_with_spin_orbit_eV": 0.63}, "structure": {"cell": {"a": 8.745, "b": 14.339, "c": 7.013, "beta": 103.71}, "sites": [["K", "4e", 0.1193, 0.1394, 0.0232], ["K", "4e", 0.3346, 0.0295, 0.6492], ["Zr", "4e", 0.2905, 0.7503, 0.3105], ["Te", "4e", 0.0656, 0.6525, 0.0124], ["Te", "4e", 0.2751, 0.5853, 0.5747], ["Te", "4e", 0.4572, 0.1895, 0.3507]], "relaxed_in": "r²SCAN+rVV10", "starting_structure": "a calculated one from the Materials Project"}, "ground_state": {"method": "r²SCAN+rVV10", "program": "dft", "energy_above_hull_meV_per_atom": 10, "band_gap_eV": 0.46, "band_gap_with_spin_orbit_eV": 0.39, "magnetic_order": "none"}, "notes_on_the_results": {"notes": ["The coupling changes the ground state's gap by at most a third, and on average narrows its direct gaps by under a third of the least one, so the bands are taken not to be inverted by it.", "That run has a finer k-mesh, on which the gap without the coupling is 0.74 eV.", "The remaining notes are on the crystal's structure and ground state.", "The crystal lies 10 meV per atom above another structure of this formula, one from OQMD in space group P2_1/m.", "The ground state's band edges weren't searched for again with spin–orbit coupling, so its gap with that may be too wide."]}, "run_times": {"this_property": ["HSE06 single point with band energies, 2 runs (24 atoms): 46 s (12 k-points, bands at 8 k-points) and 50 s (8 k-points, bands at 6 k-points) on 32 vCPUs.", "HSE06+SOC single point (24 atoms, 12 k-points): 2.8 min on 32 vCPUs (AMD EPYC).", "Together these used 2.4 vCPU-hours."]}}